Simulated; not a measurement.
{"formula": "Nb2FeSi2", "space_group": "Immm", "property": "magnetic moments under pressure", "method": {"name": "r²SCAN, from cells of slightly less and more volume with the shape and atoms relaxed, at 0 K", "program": "dft", "known_error": "In our tests of r²SCAN on three strongly magnetic metals, the net moment's fall with pressure was within 12% of the measured one in two of them, but three times too small in YFe₂, and in 29 crystals whose d ln m/d ln V was 1 or more, another meta-GGA found no magnetic order in half, and typically differed by a factor of two in the rest."}, "notes": ["The remaining notes are on the crystal's structure and ground state.", "r²SCAN puts the magnetic metals Cr, Fe and Co too low in energy beside many of their compounds, so one that has been made can seem unstable, most of all where that element is among its competing phases.", "r²SCAN can give a metal moments that are too large, or that the real one lacks, and can choose the wrong order."], "caution": "The crystal's structure or ground state is in some doubt; see the notes after the results.", "structure": {"cell": {"a": 3.676, "b": 5.051, "c": 7.718}, "sites": [["Nb", "4i", 0, 0, 0.2982], ["Fe", "2b", 0, 0.5, 0.5], ["Si", "4g", 0, 0.2643, 0]], "relaxed_in": "r²SCAN", "starting_structure": "a guess, made by putting other elements into another crystal's structure, and relaxing or resizing it with learned potentials"}, "values": {"log_moment_slope_with_log_volume": 2.13, "hydrostatic_bulk_modulus_GPa": 199}, "ground_state": {"method": "r²SCAN", "program": "dft", "energy_above_hull_meV_per_atom": 15, "magnetic_order": "ferromagnetic", "kind_of_order_is_decided_in_this_method": false}, "notes_on_the_results": {"notes": ["With 2% less and more volume (steps of 0.02 in ln V), and the shape and atoms relaxed, in the same magnetic order, the pressure changes by +4.16 and −3.81 GPa, which is a bulk modulus of 199 GPa. Each 1% of volume changes a by 0.39%, b by 0.35% and c by 0.26%.", "The integral of the spin density's size, which is 0.51 μB per atom, changes by −4.33% when squeezed and by +4.20% when stretched, so d ln m/d ln V is 2.13. The net moment changes by −0.054 and +0.050 μB per formula unit.", "The remaining notes are on the crystal's structure and ground state.", "The magnetic order is undecided, since the lowest states are too close to rank with confidence."]}, "run_times": {"this_property": ["r²SCAN relaxation in a fixed cell, 6 runs (5 atoms, 1,280 k-points, spin-polarised): from 10 s (1 step) to 18 s (4 steps) on 16 vCPUs (AMD EPYC), summing to 84 s."]}}